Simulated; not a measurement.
{"formula": "BaFeAsO", "space_group": "P4/nmm", "property": "relaxed structure and formation energy", "method": {"name": "r²SCAN", "program": "dft", "known_error": "On magnetic metals in our tests, it missed measured formation enthalpies by 0.08 eV per atom and volumes by 2% on average. Its competing phases and elements may have used one too. Put on one zero, their energies agreed within 0.13 meV per atom in nine of ten, but about one magnetic run in fifty ended in another state."}, "notes": ["The hull is built from a list of measured and predicted phases of these elements, in the same method. Most of those were relaxed by a learned potential and then loosely by DFT, which in a few left the potential's cell as it was.", "In our tests the cohesive energies of 22 transition metals missed by 0.4 eV per atom on average, and a compound carries its elements' errors in proportion.", "The states at the Fermi level are averaged over about 0.1 eV.", "Our list of phases has no other structure of this formula, so none was compared.", "In square sheets of Fe in tetrahedra, r²SCAN gives moments that are too large, and often a gap. Real crystals with such sheets are mostly metals, with smaller moments or, as in FeSe and LiFeAs, no magnetic order.", "r²SCAN can give a metal moments that are too large, or that the real one lacks, and can choose the wrong order."], "values": {"formation_energy_eV_per_atom": -1.236, "energy_above_hull_meV_per_atom": 289, "cohesive_energy_eV_per_atom": 4.34, "band_gap_eV": 0.0, "states_at_fermi_level_per_eV_per_atom": 0.69, "unenhanced_sommerfeld_coefficient_mJ_per_K2_per_mol_of_atoms": 1.63, "density_g_per_cm3": 5.23, "volume_Å3_per_atom": 22.54, "magnetic_order": "ferrimagnetic", "kind_of_order_is_decided_in_this_method": true, "net_moment_μB_per_formula_unit": 0.31, "dimensions_of_bonding": 3, "is_polar": false, "nearest_neighbours_Å": {"Fe–As": 2.44, "Ba–O": 2.49}, "neighbours": {"Ba": "4 O at 2.49 Å [BaO₄, all to one side, with angles of 73 and 114°]", "Fe": "4 As at 2.44 Å and 4 Fe at 2.95 Å [FeAs₄ tetrahedron, angles 105 to 118°]", "As": "4 Fe at 2.44 Å", "O": "4 Ba at 2.49 Å"}, "lowest_mixture_of_other_formulas": [{"formula": "BaFe2As2", "space_group": "I4/mmm", "share_of_atoms": 0.469, "formation_energy_eV_per_atom": -0.684, "structure_is_from": "the Materials Project"}, {"formula": "Ba3Fe2O6", "space_group": "I4/mmm", "share_of_atoms": 0.344, "formation_energy_eV_per_atom": -2.432, "structure_is_by_analogy": true}, {"formula": "Ba3As2O6", "space_group": "P-1", "share_of_atoms": 0.115, "formation_energy_eV_per_atom": -2.454, "structure_is_by_analogy": true}, {"formula": "Ba3As4", "space_group": "Fdd2", "share_of_atoms": 0.073, "formation_energy_eV_per_atom": -1.203, "structure_is_by_analogy": true}], "energy_above_that_mixture_meV_per_atom": 289}, "structure": {"origin_choice": 2, "cell": {"a": 4.178, "c": 10.328}, "sites": [["Ba", "2c", 0.25, 0.25, 0.3687], ["Fe", "2a", 0.75, 0.25, 0], ["As", "2c", 0.25, 0.25, 0.8785], ["O", "2b", 0.75, 0.25, 0.5]], "relaxed_in": "r²SCAN", "before_relaxation": {"source": "a calculated one from the Open Quantum Materials Database", "space_group": "P4/nmm", "origin_choice": 2, "cell": {"a": 4.386, "c": 9.919}, "sites": [["Ba", "2c", 0.25, 0.25, 0.3716], ["Fe", "2a", 0.75, 0.25, 0], ["As", "2c", 0.25, 0.25, 0.8638], ["O", "2b", 0.75, 0.25, 0.5]]}}, "notes_on_the_results": {"notes": ["DFT reaches this structure both by itself and after a learned potential has taken the relaxation's first steps. No distortion of lower symmetry was looked for, except any that an order of spins or orbitals brings, so the crystal may be unstable against one.", "Through its 4 O, Ba shares edges with 4 Ba, and corners with 4 Ba (Ba–O–Ba 114°). Through its 4 As, Fe shares edges with 4 Fe, and corners with 4 Fe (Fe–As–Fe 118°).", "The strongest bonds, judged by their lengths, form layers, but the longer bonds between those, of which the shortest is Ba–As at 3.91 Å, add up to enough for the network to count as three-dimensional.", "The formation energy is relative to bcc Ba, ferromagnetic bcc Fe, black As (not its usual form) and O₂ molecules."]}, "run_times": {"relaxation_and_ground_state": ["The learned potential PET-OMat, first guess at the structure, which DFT may not use (8 atoms): 9 s on 4 vCPUs (AMD EPYC).", "r²SCAN single point, 12 runs (8 atoms): from 9 s (64 k-points, spin-polarised) to 34 s (256 k-points, spin-polarised, light settings) on 4 vCPUs (AMD EPYC), summing to 4.2 min.", "r²SCAN single point, 22 runs (spin-polarised, light settings): from 9 s (16 atoms, 147 k-points) to 7.0 min (32 atoms, 216 k-points) on 16 vCPUs, summing to 14 min.", "r²SCAN relaxation, 12 runs (spin-polarised): from 20 s (8 atoms, 216 k-points, 9 steps) to 84 s (32 atoms, 60 k-points, 9 steps) on 16 vCPUs (AMD EPYC), summing to 6.8 min.", "r²SCAN single point, 4 runs (8 atoms, spin-polarised): from 18 s to 1.9 min (both of those: 64 k-points) on 4 vCPUs (AMD EPYC), summing to 3.9 min.", "r²SCAN single point (16 atoms, 128 k-points, spin-polarised, light settings): 18 s on 16 vCPUs (AMD EPYC).", "r²SCAN relaxation (8 atoms, 72 k-points, spin-polarised, 5 steps): 87 s on 4 vCPUs (AMD EPYC).", "r²SCAN relaxation, 5 runs (spin-polarised): from 71 s (8 atoms, 256 k-points, 8 steps) to 4.7 min (16 atoms, 100 k-points, 12 steps) on 16 vCPUs (AMD EPYC), summing to 12 min.", "r²SCAN single point with band energies (8 atoms, 486 k-points, bands at 126 k-points, spin-polarised): 30 s on 16 vCPUs (AMD EPYC).", "Together these used 9.8 vCPU-hours."]}}